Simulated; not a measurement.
{"formula": "Fr2AgBiBr6", "space_group": "Fm-3m", "property": "spin–orbit splittings at the band edges", "method": {"name": "r²SCAN with spin–orbit coupling", "program": "dft", "known_error": "In our tests on 11 semiconductors with no atom heavier than tellurium, r²SCAN's split-off energies were typically 5% under the measured ones (in Carrier and Wei, arXiv:cond-mat/0403409), while its gaps are usually too narrow, and its spin splittings have had only one test against measurement (Sakano et al., arXiv:1205.3005)."}, "notes": ["The bands, and so the gap, were made self-consistent with spin–orbit coupling, with no atom moved.", "The crystal has an inversion, which with time reversal keeps every level twofold, so no band's spins are split.", "The remaining notes are on the crystal's structure and ground state.", "Nearly all the compounds of Fr from which the hull is built are copies of like elements' compounds, so a missing competing phase is likelier than usual.", "r²SCAN+rVV10 puts Cu's and Ag's filled d levels too high, so such a compound's gap is typically 1 to 2 eV too narrow, and can close.", "With spin–orbit coupling a gap in r²SCAN+rVV10 is usually too narrow, so it needn't be nearer the real one than the gap without."], "values": {"r²SCAN_gap_without_the_coupling_eV": 1.63, "r²SCAN_gap_with_the_coupling_eV": 1.35, "valence_top_at": "X", "conduction_bottom_at": "L", "valence_spin_splitting_meV": 0, "valence_spin_splitting_coefficient_α_eV_Å": 0, "conduction_spin_splitting_meV": 0, "conduction_spin_splitting_coefficient_α_eV_Å": 0}, "structure": {"cell": {"a": 11.269}, "sites": [["Fr", "8c", 0.25, 0.25, 0.25], ["Ag", "4a", 0, 0, 0], ["Bi", "4b", 0.5, 0.5, 0.5], ["Br", "24e", 0.2475, 0, 0]], "relaxed_in": "r²SCAN+rVV10", "starting_structure": "a guess, made by putting other elements into another crystal's structure, with its cell estimated from like compounds, by learned potentials and a fit to DFT's volumes"}, "ground_state": {"method": "r²SCAN+rVV10", "program": "dft", "energy_above_hull_meV_per_atom": 0, "magnetic_order": "none"}, "notes_on_the_results": {"notes": ["Without the coupling, the conduction edge at L has three levels within 2.28 eV. With it, the second pair of levels there lies 2.14 eV higher than the first, and the third 3.05 eV higher. The closest fit to one threefold level has a split-off energy of 1.54 eV. That doesn't count as a value, since levels so far apart may be unrelated, and fit by chance.", "Without the coupling, the valence edge isn't a threefold level that lies clear of the other bands, so it gets no split-off energy."]}, "run_times": {"this_property": ["r²SCAN single point, 2 runs (10 atoms): 7 s (3×3×3 k-mesh) and 14 s (5×5×5 k-mesh) on 4 vCPUs (Intel Xeon).", "r²SCAN single point with band energies, 5 runs (10 atoms, 3×3×3 k-mesh): from 10 s (bands at 11 k-points) to 23 s (bands at 17 k-points) on 4 vCPUs (Intel Xeon), summing to 69 s.", "r²SCAN+SOC single point with band energies (10 atoms, 3×3×3 k-mesh, with a search for the band edges over many further k-points): 56 s on 16 vCPUs (Intel Xeon).", "Together these used 21 vCPU-minutes."]}}